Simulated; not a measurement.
{"formula": "Na2LiGaF6", "space_group": "P2_1/c", "property": "relaxed structure and formation energy", "method": {"name": "r²SCAN", "program": "dft", "known_error": "On oxides and halides in our tests, it missed measured formation enthalpies by 0.07 eV per atom and volumes by 1% on average. Its competing phases and elements may have used any of our builds. Put on one zero, their energies agreed within 0.13 meV per atom in nine of ten, but about one magnetic run in fifty ended in another state."}, "notes": ["A learned potential took the relaxation's first steps, and DFT finished it. No distortion of lower symmetry was looked for, except any that an order of spins or orbitals brings, so the crystal may be unstable against one.", "The hull is built from a list of measured and predicted phases of these elements, in the same method. Most of those were relaxed by a learned potential and then loosely by DFT, which in a few left the potential's cell as it was.", "A label such as F1 counts that element's sites, in the structure's order.", "The formation energy is relative to bcc Na, bcc Li, α-Ga and F₂ molecules.", "The gap of a halide in r²SCAN is typically 25 to 35% too narrow, by our tests."], "caution": "Some of these results are doubtful; see the notes after them.", "structure": {"cell": {"a": 5.281, "b": 5.446, "c": 9.18, "beta": 124.8}, "sites": [["Na", "4e", 0.2345, 0.0549, 0.7491], ["Li", "2a", 0, 0, 0], ["Ga", "2d", 0.5, 0, 0.5], ["F", "4e", 0.1647, 0.1952, 0.454], ["F", "4e", 0.2594, 0.7137, 0.45], ["F", "4e", 0.3508, 0.0285, 0.2582]], "relaxed_in": "r²SCAN", "before_relaxation": {"source": "a calculated one from the Alexandria database", "space_group": "P2_1/c", "cell": {"a": 5.399, "b": 5.553, "c": 9.365, "beta": 124.79}, "sites": [["Na", "4e", 0.2352, 0.0519, 0.7486], ["Li", "2a", 0, 0, 0], ["Ga", "2d", 0.5, 0, 0.5], ["F", "4e", 0.1674, 0.1951, 0.4547], ["F", "4e", 0.2591, 0.7151, 0.4497], ["F", "4e", 0.3512, 0.0293, 0.2589]]}}, "values": {"formation_energy_eV_per_atom": -3.055, "energy_above_hull_meV_per_atom": 0, "cohesive_energy_eV_per_atom": 4.24, "band_gap_eV": 7.52, "gap_is_direct": false, "least_direct_gap_eV": 7.54, "density_g_per_cm3": 3.63, "volume_Å3_per_atom": 10.84, "magnetic_order": "none", "dimensions_of_bonding": 3, "is_polar": false, "nearest_neighbours_Å": {"Ga–F": 1.89, "Li–F": 2.02, "Na–F": 2.27}, "neighbours": {"Na": "8 F at 2.27 to 2.66 Å [1 more F at 3.09 Å]", "Li": "6 F (2 at 2.02, 2 at 2.03 and 2 at 2.04 Å) [LiF₆ octahedron]", "Ga": "6 F (4 at 1.89 and 2 at 1.90 Å) [GaF₆ octahedron]", "F1": "1 Ga at 1.89 Å, 1 Li at 2.03 Å and 3 Na (1 at 2.30, 1 at 2.51 and 1 at 2.63 Å)", "F2": "1 Ga at 1.90 Å, 1 Li at 2.04 Å and 3 Na (1 at 2.30, 1 at 2.51 and 1 at 2.66 Å)", "F3": "1 Ga at 1.89 Å, 1 Li at 2.02 Å and 2 Na at 2.27 and 2.34 Å"}, "shortest_distances_of_other_pairs_Å": {"Na–Li": 3.07, "Na–Ga": 3.08, "Na–Na": 3.69, "Li–Ga": 3.77}, "lowest_mixture_of_other_formulas": [{"formula": "Na3GaF6", "space_group": "P2_1/c", "share_of_atoms": 0.667, "formation_energy_eV_per_atom": -3.024, "structure_is_by_analogy": true}, {"formula": "Li3GaF6", "space_group": "C2/c", "share_of_atoms": 0.333, "formation_energy_eV_per_atom": -3.096, "structure_is_from": "the Materials Project"}], "energy_above_that_mixture_meV_per_atom": -7}, "notes_on_the_results": {"notes": ["Through its 8 F, Na shares faces with 1 Li and 1 Ga, edges with 4 Na, 2 Li and 2 Ga, and corners with 6 Na, 1 Li and 1 Ga. Through its 6 F, Li shares faces with 2 Na, edges with 4 Na, and corners with 2 Na and 6 Ga. Through its 6 F, Ga shares faces with 2 Na, edges with 4 Na, and corners with 2 Na and 6 Li.", "Learned potentials relaxed some other structures of this formula and put them higher, and DFT didn't calculate them, so one may still be lower. The nearest is in space group Fm-3m, and is estimated to lie about 45 meV per atom higher.", "The relaxed crystal is itself among the listed phases, one from Alexandria.", "No moments survive from a start with parallel spins.", "The band gap is indirect, from the zone-boundary point k = (0.5, 0, 0) to Γ. The least direct gap lies at Γ. Here k is in the reciprocal axes of the conventional cell."]}, "run_times": {"relaxation_and_ground_state": ["The learned potential PET-MAD, first guess at the structure, which DFT may not use (20 atoms): 11 s on 4 vCPUs (Intel Xeon).", "r²SCAN single point (20 atoms, 48 k-points, spin-polarised): 22 s on 4 vCPUs (Intel Xeon).", "r²SCAN single point (20 atoms, 200 k-points): 10 s on 16 vCPUs (Intel Xeon).", "r²SCAN relaxation (20 atoms, 48 k-points, 5 steps): 9 s on 16 vCPUs (Intel Xeon).", "r²SCAN single point with band energies (20 atoms, 48 k-points, bands at 103 k-points): 15 s on 16 vCPUs (Intel Xeon).", "r²SCAN single point with band energies (20 atoms, 48 k-points, bands at 20 k-points): 21 s on 4 vCPUs (Intel Xeon).", "Together these used 13 vCPU-minutes."]}}